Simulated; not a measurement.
{"formula": "Ba2PbUS6", "space_group": "C2/m", "property": "refractive index and optical absorption", "method": {"name": "r²SCAN with spin–orbit coupling, by independent particles, with the shift that would give HSE06's gap without the coupling, and without excitons, local fields or phonons", "program": "dft", "known_error": "In our tests it missed 15 measured gaps of compounds of Tl, Pb or Bi by 0.4 eV on average, mostly too low, and eight refractive indices were 4% too high."}, "notes": ["Each transition is smeared by 0.1 eV, which limits how well an onset is placed.", "The remaining notes are on the crystal's structure and ground state.", "Without spin–orbit coupling, the gap in r²SCAN+rVV10 of a compound of Pb, Bi or Po can be far wider than the real one, as it is in PbTe and Bi₂Te₃.", "With spin–orbit coupling a gap in r²SCAN+rVV10 is usually too narrow, so it needn't be nearer the real one than the gap without."], "caution": "Some of these results are doubtful; see the notes after them.", "structure": {"cell": {"a": 12.556, "b": 7.213, "c": 7.55, "beta": 124.56}, "sites": [["Ba", "4i", 0.2472, 0, 0.7344], ["Pb", "2a", 0, 0, 0], ["U", "2d", 0, 0.5, 0.5], ["S", "4i", 0.2683, 0, 0.1671], ["S", "8j", 0.0604, 0.2569, 0.3284]], "relaxed_in": "r²SCAN+rVV10", "starting_structure": "a calculated one from the Alexandria database"}, "values": {"refractive_index_at_long_wavelengths": 2.73, "electronic_permittivity": 7.47, "refractive_index_at_589_nm": 3.4, "refractive_index_at_589_nm_by_polarisation": {"at 17° from a": 3.35, "at 52° from c": 3.41, "along b": 3.46}, "birefringence_at_long_wavelengths": 0.052, "birefringence_at_589_nm": 0.109, "abbe_number": null, "onset_of_direct_absorption_at_1_per_μm_eV": 1.66, "onset_above_band_gap_eV": 0.35, "onset_of_direct_absorption_at_10_per_μm_eV": 2.18, "direct_absorption_at_589_nm_per_μm": 5.9, "efficiency_of_an_ideal_solar_cell_0.5_μm_thick_by_direct_absorption_percent": 21.9}, "ground_state": {"method": "r²SCAN+rVV10", "program": "dft", "energy_above_hull_meV_per_atom": 27, "magnetic_order": "none"}, "notes_on_the_results": {"notes": ["Every transition is moved up by 0.99 eV, which without the coupling would make the least direct gap 1.76 eV, as in HSE06. The coupling narrows r²SCAN's least direct gap by 0.15 eV, to 0.62 eV, which the shift makes 1.61 eV. It narrows r²SCAN's band gap by 0.22 eV, and the same change turns the 1.54 eV in HSE06 into 1.32 eV.", "The absorption at 589 nm is rough: near that height above the edge, a sum on this k-mesh without the coupling can give over three times the converged absorption. The absorption that is given below without the coupling is the converged one.", "The polarisations' onsets lie close together: their spread, from where one reaches 1 per μm to where all do, is 0.06 eV.", "Up to 9 eV, the mean ε₂, smoothed by 0.1 eV, has peaks of 5.5 at 2.4 eV, 6.9 at 3.2 eV, 6.1 at 5.0 eV and 7.3 at 6.5 eV.", "Light of 589 nm lies above the direct gap, so the index there is the real part of a complex one, which we haven't tested and which can change fast with the wavelength. The mean index doesn't rise from 656 nm to 486, where it is 3.13 and 2.89, so it has no Abbe number.", "Sunlight (AM1.5G) offers 35.5 mA/cm² above the band gap of 1.32 eV, of which a film 500 nm thick on a mirror, with no reflection at its front, absorbs 23.6 by direct transitions. With only the radiative loss of a perfect absorber with that gap, a film's efficiency would be 21.9%. That is as uncertain as the absorption near the edge.", "Without the coupling, by the same functional and shift, absorption would reach 1 per μm at 2.10 eV, which is 0.56 eV above its band gap of 1.54 eV; at 589 nm the absorption would be 0.29 per μm and the index 3.32; a film's efficiency would be 15.3%.", "With an empty 5f shell, the real absorption can begin far under HSE06's gap. UO₃'s begins about 1 eV under it (Wei et al., Chem. Sci. 16, 6744, 2025), and uranyl salts absorb from 2.5 eV (Skrodzki et al., Sci. Rep. 8, 11629, 2018), though our HSE06 gives UO₂F₂ a gap of 5.0 eV. The shift exceeds the unshifted direct gap with the coupling, so the strength of the absorption near the edge is uncertain. r²SCAN misplaces the f levels of uranium, so the transitions from or to them are unreliable.", "HSE06's own gap with the coupling is 1.08 eV, where this spectrum takes 1.32."]}, "run_times": {"this_property": ["r²SCAN single point, 2 runs (10 atoms): 7 s (36 k-points) and 15 s (5×5×5 k-mesh) on 4 vCPUs (Intel Xeon).", "r²SCAN single point with band energies (10 atoms, 100 k-points, bands at 115 k-points): 6 s on 16 vCPUs (AMD EPYC).", "r²SCAN single point with band energies (10 atoms, 100 k-points, bands at 23 k-points): 19 s on 4 vCPUs (Intel Xeon).", "HSE06 single point with band energies (10 atoms, 60 k-points, bands at 5 k-points): 2.6 min on 16 vCPUs (AMD EPYC).", "r²SCAN+SOC single point with band energies (10 atoms, 48 k-points, with a search for the band edges over many further k-points): 18 s on 16 vCPUs (AMD EPYC).", "r²SCAN+SOC ground state and band symmetries (10 atoms, 4×4×4 k-mesh): 54 s on 16 vCPUs (AMD EPYC).", "r²SCAN+SOC single point with independent-particle optics (10 atoms, 162 k-points, 1,296-point k-mesh for the optics, 146 empty bands): 50 min on 16 vCPUs (AMD EPYC).", "r²SCAN single point with independent-particle optics (10 atoms, 162 k-points, 1,296-point k-mesh for the optics, 115 bands): 48 s on 16 vCPUs (AMD EPYC).", "r²SCAN single point with independent-particle optics (10 atoms, 5×5×5 k-mesh, 115 bands, k·p interpolation between the k-points): 1.9 min on 4 vCPUs (Intel Xeon).", "Together these used 15 vCPU-hours."]}}